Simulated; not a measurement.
{"formula": "PbPdF4", "space_group": "I4/mcm", "property": "effective masses", "method": {"name": "r²SCAN without spin–orbit coupling or phonons, as the bare bands' conductivity masses, averaged over each edge's carriers at 300 K", "program": "The DFT code and BoltzTraP2 26.3.1"}, "notes": ["A carrier's mass is the harmonic mean over directions.", "The distance to the next band is the least at one k-point, among the states within 0.1 eV of the edge.", "A density-of-states mass gives the effective density of states at 300 K, and can lie under the conductivity mass where a band isn't parabolic.", "Spin–orbit coupling on its heavy atoms can change the masses markedly.", "Coordinates of k are in the reciprocal axes of the conventional cell.", "The remaining notes are on the crystal's structure and ground state.", "Without spin–orbit coupling, the gap in r²SCAN of a compound of Pb, Bi or Po can be far wider than the real one, as it is in PbTe and Bi₂Te₃.", "With spin–orbit coupling a gap in r²SCAN is usually too narrow, so it needn't be nearer the real one than the gap without."], "caution": "Some of these results are doubtful; see the notes after them.", "values": {"electron_mass_mₑ": 1.4, "electron_masses_by_direction_mₑ": {"in the ab plane": 1.8, "along c": 0.92}, "electron_density_of_states_mass_mₑ": 2.2, "effective_density_of_conduction_states_at_300_K_per_cm3": 8.2e+19, "conduction_bottom_at": "Γ", "distance_to_the_next_conduction_band_eV": 0.0, "hole_mass_mₑ": 4.5, "hole_masses_by_direction_mₑ": {"in the ab plane": 4.8, "along c": 4.0}, "hole_density_of_states_mass_mₑ": 3.7, "effective_density_of_valence_states_at_300_K_per_cm3": 1.8e+20, "valence_top_at": "zone-boundary point k = (0, 0, 1)", "distance_to_the_next_valence_band_eV": 0.0}, "structure": {"cell": {"a": 5.897, "c": 10.783}, "sites": [["Pb", "4a", 0, 0, 0.25], ["Pd", "4d", 0, 0.5, 0], ["F", "16l", 0.1686, 0.6686, 0.1301]], "relaxed_in": "r²SCAN", "starting_structure": "a calculated one from the Materials Project"}, "ground_state": {"method": "r²SCAN", "program": "dft", "energy_above_hull_meV_per_atom": 0, "magnetic_order": "none"}, "notes_on_the_results": {"notes": ["Two bands meet at the conduction bottom.", "The gap of these bands, 1.42 eV, is well under HSE06's with spin–orbit coupling, 2.87, so their edges may be other states than the real ones, or have other shapes."], "on_the_method": {"known_error": "We have no test on bands as narrow as its holes', whose masses depend strongly on the functional, and whose real carriers often hop as small polarons."}}, "run_times": {"this_property": ["r²SCAN single point with band energies (12 atoms, 75 k-points, bands at 38 k-points): 13 s on 4 vCPUs (AMD EPYC).", "r²SCAN single point with band energies, 4 runs (12 atoms, 75 k-points): from 5 s (bands at 113 k-points) to 16 s (bands at 320 k-points) on 16 vCPUs (AMD EPYC), summing to 45 s.", "BoltzTraP2, band interpolation and Boltzmann transport (12 atoms, 6 bands, 273 irreducible k-points): 7 s on 4 vCPUs (AMD EPYC).", "Together these used 13 vCPU-minutes."]}}